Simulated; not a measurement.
{"formula": "RhCuAg", "space_group": "P4/nmm", "property": "Bader charges", "method": {"name": "r²SCAN, with Bader's analysis of the density", "program": "our DFT code", "known_error": "In our tests on over 100 crystals, our DFT code's and VASP's mean charges of an element differed by 0.01 e in the median, and by about 0.3 e at most, in perchlorates, where our DFT code's match a calculation with all the electrons."}, "notes": ["A Bader charge is not an oxidation state: in a salt it's usually smaller, and in an alloy it also counts how the atoms share the space.", "Our own script averages the atoms' charges, and gives any maximum of the density on a bond between two like atoms of a non-metal or metalloid to those atoms.", "Electrons between the atoms, as in an electride, count as an atom's unless the density has a maximum there."], "structure": {"origin_choice": 2, "cell": {"a": 2.748, "c": 11.26}, "sites": [["Rh", "2c", 0.25, 0.25, 0.0784], ["Cu", "2c", 0.25, 0.25, 0.7659], ["Ag", "2c", 0.25, 0.25, 0.402]], "relaxed_in": "r²SCAN", "starting_structure": "a calculated one from the Alexandria database"}, "values": {"mean_charges_e": {"Rh": -0.11, "Cu": 0.15, "Ag": -0.04}, "mean_basin_volumes_Å3": {"Rh": 14.6, "Cu": 11.7, "Ag": 16.3}}, "ground_state": {"method": "r²SCAN", "program": "our DFT code", "energy_above_hull_meV_per_atom": 70, "magnetic_order": "none"}, "run_times": {"this_property": ["Our DFT code, r²SCAN single point with Bader charges (6 atoms, 972 k-points): 20 s on 4 vCPUs (AMD EPYC)."]}}